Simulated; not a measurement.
{"formula": "CuMg7O8", "space_group": "P4/mmm", "property": "relaxed structure and formation energy", "method": {"name": "r²SCAN", "program": "dft", "known_error": "On oxides and halides in our tests, it missed measured formation enthalpies by 0.07 eV per atom and volumes by 1% on average. Its competing phases and elements may have used any of our builds. Put on one zero, their energies agreed within 0.13 meV per atom in nine of ten, but about one magnetic run in fifty ended in another state."}, "notes": ["A learned potential took the relaxation's first steps, and DFT finished it. No distortion of lower symmetry was looked for, except any that an order of spins or orbitals brings, so the crystal may be unstable against one.", "The hull is built from a list of measured and predicted phases of these elements, in the same method. Most of those were relaxed by a learned potential and then loosely by DFT, which in a few left the potential's cell as it was.", "In our tests the cohesive energies of 22 transition metals missed by 0.4 eV per atom on average, and a compound carries its elements' errors in proportion.", "The states at the Fermi level are averaged over about 0.1 eV.", "A label such as Mg1 counts that element's sites, in the structure's order.", "The formation energy is relative to fcc Cu, hcp Mg and O₂ molecules.", "Our list of phases has no other structure of this formula, so none was compared.", "Without a U, r²SCAN can turn an insulating oxide or halide with moments into a metal.", "r²SCAN can give a metal moments that are too large, or that the real one lacks, and can choose the wrong order."], "caution": "Some of these results are doubtful; see the notes after them.", "values": {"formation_energy_eV_per_atom": -2.675, "energy_above_hull_meV_per_atom": 22, "cohesive_energy_eV_per_atom": 5.09, "band_gap_eV": 0.0, "states_at_fermi_level_per_eV_per_atom": 0.07, "unenhanced_sommerfeld_coefficient_mJ_per_K2_per_mol_of_atoms": 0.16, "density_g_per_cm3": 4.04, "volume_Å3_per_atom": 9.29, "magnetic_order": "ferromagnetic", "kind_of_order_is_decided_in_this_method": false, "net_moment_μB_per_formula_unit": 1.0, "dimensions_of_bonding": 3, "is_polar": false, "nearest_neighbours_Å": {"Mg–O": 2.08, "Cu–O": 2.1}, "neighbours": {"Cu": "6 O (2 at 2.10 and 4 at 2.11 Å) [CuO₆ octahedron]", "Mg1, Mg2, Mg3 and Mg4": "6 O at 2.08 to 2.11 Å [MgO₆ octahedron]", "O1 and O4": "6 Mg at 2.09 to 2.11 Å", "O2": "4 Mg (2 at 2.08 and 2 at 2.11 Å) and 2 Cu at 2.11 Å", "O3": "5 Mg (1 at 2.09 and 4 at 2.11 Å) and 1 Cu at 2.10 Å"}, "shortest_distances_of_other_pairs_Å": {"Cu–Mg": 2.96, "Mg–Mg": 2.96}, "lowest_mixture_of_other_formulas": [{"formula": "MgO", "space_group": "Fm-3m", "share_of_atoms": 0.875, "formation_energy_eV_per_atom": -2.973, "structure_is_from": "the Materials Project"}, {"formula": "CuO", "space_group": "C2/c", "share_of_atoms": 0.125, "formation_energy_eV_per_atom": -0.771, "structure_is_from": "the Materials Project"}], "energy_above_that_mixture_meV_per_atom": 22}, "structure": {"cell": {"a": 4.211, "c": 8.382}, "sites": [["Cu", "1a", 0, 0, 0], ["Mg", "1b", 0, 0, 0.5], ["Mg", "1c", 0.5, 0.5, 0], ["Mg", "1d", 0.5, 0.5, 0.5], ["Mg", "4i", 0, 0.5, 0.248], ["O", "2e", 0, 0.5, 0.5], ["O", "2f", 0, 0.5, 0], ["O", "2g", 0, 0, 0.2507], ["O", "2h", 0.5, 0.5, 0.2492]], "relaxed_in": "r²SCAN", "before_relaxation": {"source": "a calculated one, made by putting other elements into a structure from the Materials Project or the Crystallography Open Database and relaxing it with the learned potential PET-OMat", "space_group": "P4/mmm", "cell": {"a": 4.244, "c": 8.556}, "sites": [["Cu", "1a", 0, 0, 0], ["Mg", "1b", 0, 0, 0.5], ["Mg", "1c", 0.5, 0.5, 0], ["Mg", "1d", 0.5, 0.5, 0.5], ["Mg", "4i", 0, 0.5, 0.2489], ["O", "2e", 0, 0.5, 0.5], ["O", "2f", 0, 0.5, 0], ["O", "2g", 0, 0, 0.2536], ["O", "2h", 0.5, 0.5, 0.2493]]}}, "notes_on_the_results": {"notes": ["Through its 6 O, Cu shares edges with 12 Mg, and corners with 4 Cu (Cu–O–Cu 180°) and 2 Mg. Through its 6 O, each Mg shares edges with 0 to 4 Cu and 8 to 12 Mg, and corners with 0 to 2 Cu and 4 to 6 Mg (Mg–O–Mg 179 to 180°).", "The magnetic order is undecided, since the lowest states are too close to rank with confidence.", "The Cu ions lie on a symmetry axis and, by a rough count from the net moment, may have their d level partly filled, and no run started from a Jahn–Teller distortion that alternates from ion to ion. So r²SCAN could have missed a gap that needs such a distortion, or an order of the orbitals or charges.", "Its Fermi level lies about 1.2 eV below a gap of about 1.9 eV, with 1 hole between them for every 16 atoms."]}, "run_times": {"relaxation_and_ground_state": ["The learned potential PET-MAD, first guess at the structure, which DFT may not use (16 atoms): 11 s on 4 vCPUs (AMD EPYC).", "r²SCAN single point, 6 runs (16 atoms): from 10 s (64 k-points, spin-polarised) to 18 s (256 k-points, spin-polarised, light settings) on 4 vCPUs (AMD EPYC), summing to 85 s.", "r²SCAN single point, 10 runs (spin-polarised): from 8 s (32 atoms, 96 k-points, light settings) to 1.8 min (64 atoms, 384 k-points) on 16 vCPUs (AMD EPYC), summing to 4.1 min.", "r²SCAN relaxation, 2 runs (spin-polarised): 13 s (16 atoms, 294 k-points, 6 steps) and 49 s (64 atoms, 80 k-points, 4 steps) on 16 vCPUs (AMD EPYC).", "r²SCAN single point with band energies, 2 runs (16 atoms, 1,536 k-points, spin-polarised): 20 s (bands at 19 k-points) and 23 s (bands at 158 k-points) on 16 vCPUs (AMD EPYC).", "Together these used 99 vCPU-minutes."]}}